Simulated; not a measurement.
{"formula": "SrNi2As2", "space_group": "P4/nmm", "property": "electric field gradients and quadrupole couplings", "method": {"name": "r²SCAN", "program": "our DFT code", "known_error": "In our tests on 74 crystals, 83 quadrupole couplings of various elements lay typically 10% from the measured ones, and within 25% four times in five, though small ones can be far off."}, "notes": ["The gradients are for atoms at rest. Vzz is the tensor's principal value of largest size. A coupling is the size of eQVzz/h, for the isotope's tabulated quadrupole moment Q (Stone, IAEA, INDC(NDS)-0833, 2021). A site's number counts its element's sites in the structure's order."], "caution": "Some of these results are doubtful; see the notes after them.", "structure": {"origin_choice": 2, "cell": {"a": 4.228, "c": 9.621}, "sites": [["Sr", "2c", 0.25, 0.25, 0.2489], ["Ni", "2a", 0.75, 0.25, 0], ["Ni", "2c", 0.25, 0.25, 0.6167], ["As", "2b", 0.75, 0.25, 0.5], ["As", "2c", 0.25, 0.25, 0.8735]], "relaxed_in": "r²SCAN", "starting_structure": "a calculated one from the Alexandria database"}, "values": {"sites": {"Sr": {"Vzz_1e21_V_per_m2": 0.68, "asymmetry": 0.0, "isotope": "87Sr", "quadrupole_coupling_size_MHz": 5.01, "highest_NQR_line_MHz": 0.836}, "Ni1": {"Vzz_1e21_V_per_m2": 0.02}, "Ni2": {"Vzz_1e21_V_per_m2": -1.98, "asymmetry": 0.0, "isotope": "61Ni", "quadrupole_coupling_size_MHz": 7.74, "highest_NQR_line_MHz": 3.87}, "As1": {"Vzz_1e21_V_per_m2": -14.1, "asymmetry": 0.0, "Vzz_axis": "along c", "isotope": "75As", "quadrupole_coupling_size_MHz": 106, "highest_NQR_line_MHz": 53.0}, "As2": {"Vzz_1e21_V_per_m2": 2.42, "asymmetry": 0.0, "Vzz_axis": "along c (towards a neighbouring Ni)", "isotope": "75As", "quadrupole_coupling_size_MHz": 18.2, "highest_NQR_line_MHz": 9.11}}}, "ground_state": {"method": "r²SCAN", "program": "our DFT code", "energy_above_hull_meV_per_atom": 27, "magnetic_order": "none"}, "notes_on_the_results": {"notes": ["By Löwdin's projections, As1's p orbital along the axis of Vzz holds 1.36 electrons, and the two across it 1.13 each on average; As2's p orbital along the axis of Vzz holds 1.27 electrons, and the two across it 1.30 each on average. These counts move charge from anions to cations, so they compare only between sites with like neighbours, and to about 0.03 electron. In our tests such counts followed large changes of a gradient, but not always those of about 10%.", "The gradient at Ni1 and Ni2 is less sure than the known error says. In our repeats of gradients over 0.3 × 10²¹ V/m² that passed our other checks, our DFT code's and VASP's sizes differed by over a quarter at 17 of 48 sites of Ni and 12 of 44 of Ir, against 4% of all others.", "At Sr, Ni1 and Ni2, a coarser mesh of k-points may change the gradient by up to a quarter, or by 0.04 × 10²¹ V/m² where it is small.", "At Ni1 the asymmetry comes out as 0.00, and 61Ni's coupling and highest NQR line as 0.066 and 0.033 MHz. Only Vzz is given as a value, and it shows only that the gradient is near zero, since in a metal so small a one may be mostly the k-mesh's noise.", "The remaining notes are on the crystal's structure and ground state.", "The crystal lies 27 meV per atom above another structure of this formula, one from the Materials Project in space group I4/mmm."]}, "run_times": {"this_property": ["Our DFT code, r²SCAN single point with electric field gradients, 2 runs (10 atoms): 11 s (2,352 k-points) and 23 s (1,152 k-points) on 16 vCPUs.", "Our DFT code, r²SCAN single point (10 atoms, 576 k-points): 69 s on 4 vCPUs (Intel Xeon).", "Together these used 14 vCPU-minutes."]}}